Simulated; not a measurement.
{"formula": "RbCaMn2Cl8", "space_group": "P-3", "property": "relaxed structure and formation energy", "method": {"name": "r²SCAN+U+rVV10 (U = 1.7 eV on Mn)", "program": "dft", "known_error": "On oxides and halides with a U in our tests, it missed measured formation enthalpies by 0.03 eV per atom and volumes by 2% on average. Its competing phases and elements may have used any of our builds. Put on one zero, their energies agreed within 0.13 meV per atom in nine of ten, but about one magnetic run in fifty ended in another state."}, "notes": ["A learned potential took the relaxation's first steps, and DFT finished it. No distortion of lower symmetry was looked for, except any that an order of spins or orbitals brings, so the crystal may be unstable against one.", "The hull is built from a list of measured and predicted phases of these elements, in the same method. Most of those were relaxed by a learned potential and then loosely by DFT, which in a few left the potential's cell as it was.", "The energies of the metals with a U, and of O₂, F₂ and Cl₂, each have a shift that is fitted to measured formation enthalpies.", "The states at the Fermi level are averaged over about 0.1 eV.", "A label such as Cl1 counts that element's sites, in the structure's order.", "The formation energy is relative to bcc Rb, fcc Ca, Mn's fitted energy and Cl₂'s fitted energy.", "Our list of phases has no other structure of this formula, so none was compared.", "r²SCAN+U+rVV10 can choose the wrong magnetic order, or give one to a crystal that really has none."], "caution": "Some of these results are doubtful; see the notes after them.", "structure": {"cell": {"a": 6.494, "c": 9.031}, "sites": [["Rb", "1a", 0, 0, 0], ["Ca", "1b", 0, 0, 0.5], ["Mn", "2d", "1/3", "2/3", 0.2541], ["Cl", "2d", "1/3", "2/3", 0.0048], ["Cl", "6g", -0.0167, 0.3232, 0.3179]], "relaxed_in": "r²SCAN+U+rVV10 (U = 1.7 eV on Mn)", "before_relaxation": {"source": "a calculated one from the Alexandria database", "space_group": "P-3", "cell": {"a": 6.713, "c": 9.507}, "sites": [["Rb", "1a", 0, 0, 0], ["Ca", "1b", 0, 0, 0.5], ["Mn", "2d", "1/3", "2/3", 0.259], ["Cl", "2d", "1/3", "2/3", 0.0256], ["Cl", "6g", 0.0073, 0.3275, 0.3217]]}}, "values": {"formation_energy_eV_per_atom": -1.795, "energy_above_hull_meV_per_atom": 128, "band_gap_eV": 0.0, "states_at_fermi_level_per_eV_per_atom": 0.66, "unenhanced_sommerfeld_coefficient_mJ_per_K2_per_mol_of_atoms": 1.55, "density_g_per_cm3": 2.61, "volume_Å3_per_atom": 27.49, "magnetic_order": "ferromagnetic", "kind_of_order_is_decided_in_this_method": false, "net_moment_μB_per_formula_unit": 9.0, "dimensions_of_bonding": 3, "is_polar": false, "nearest_neighbours_Å": {"Mn–Cl": 2.25, "Ca–Cl": 2.71, "Rb–Cl": 3.59}, "neighbours": {"Rb": "12 Cl (6 at 3.59 and 6 at 3.75 Å) [RbCl₁₂ cuboctahedron]", "Ca": "6 Cl at 2.71 Å [CaCl₆ octahedron]", "Mn": "4 Cl (1 at 2.25 and 3 at 2.32 Å) [MnCl₄ tetrahedron, angles 104 to 114°]", "Cl1": "1 Mn at 2.25 Å and 3 Rb at 3.75 Å", "Cl2": "1 Mn at 2.32 Å, 1 Ca at 2.71 Å and 1 Rb at 3.59 Å"}, "lowest_mixture_of_other_formulas": [{"formula": "MnCl2", "space_group": "R-3m", "share_of_atoms": 0.375, "formation_energy_eV_per_atom": -1.635, "structure_is_from": "the Materials Project"}, {"formula": "Rb2MnCl6", "space_group": "Fm-3m", "share_of_atoms": 0.375, "formation_energy_eV_per_atom": -1.671, "structure_is_from": "the Materials Project"}, {"formula": "CaCl2", "space_group": "Pbca", "share_of_atoms": 0.25, "formation_energy_eV_per_atom": -2.734, "structure_is_by_analogy": true}], "energy_above_that_mixture_meV_per_atom": 128, "lower_form_from_the_search_of_magnetic_orders": {"space_group": "P-1", "cell": {"a": 6.823, "b": 8.793, "c": 11.417, "alpha": 103.34, "beta": 101.15, "gamma": 98.39}, "sites": [["Rb", "1a", 0, 0, 0], ["Rb", "1f", 0.5, 0, 0.5], ["Ca", "1c", 0, 0.5, 0], ["Ca", "1h", 0.5, 0.5, 0.5], ["Mn", "2i", 0.0835, 0.7831, 0.7031], ["Mn", "2i", 0.3981, 0.2026, 0.8192], ["Cl", "2i", 0.0785, 0.5702, 0.784], ["Cl", "2i", 0.0825, 0.0254, 0.6574], ["Cl", "2i", 0.2003, 0.6755, 0.5244], ["Cl", "2i", 0.2383, 0.7806, 0.1437], ["Cl", "2i", 0.265, 0.238, 0.3143], ["Cl", "2i", 0.3031, 0.3319, 0.0003], ["Cl", "2i", 0.373, 0.921, 0.8573], ["Cl", "2i", 0.405, 0.3429, 0.6612]]}}, "notes_on_the_results": {"notes": ["Through its 6 Cl, Ca shares corners with 6 Mn. Through its 4 Cl, Mn shares corners with 3 Ca. That count leaves out Rb.", "The search of magnetic orders also led to another form, with space group P-1 and 26.70 Å³ per atom, which is 35 meV per atom lower, and which the energy above the hull doesn't count. That form is ferromagnetic, with moments of up to 4.36 μB within atomic spheres.", "Neighbours in that form: Rb1 has 8 Cl at 3.23 to 3.67 Å and 2 Mn at 3.68 Å [RbCl₈ cube; 6 more Cl at 4.11 to 4.18 Å]. Rb2 has 12 Cl at 3.36 to 4.00 Å and 2 Mn at 3.91 Å [2 more Cl at 4.51 Å]. Ca1 and Ca2 have 6 Cl at 2.66 to 2.80 Å [CaCl₆ octahedron, angles 82 to 98°]. Mn1 has 5 Cl at 2.27 to 2.38 Å. Mn2 has 5 Cl at 2.37 to 2.60 Å [MnCl₅ square pyramid]. Cl1 has 1 Mn at 2.27 Å and 1 Ca at 2.80 Å. Cl2 has 2 Mn at 2.31 and 2.57 Å (101° apart) and 2 Rb at 3.66 and 3.98 Å. Cl3, Cl6 and Cl8 have 1 Mn at 2.37 to 2.41 Å, 1 Ca at 2.66 to 2.75 Å and 1 Rb at 3.32 to 3.37 Å. Cl4 has 1 Mn at 2.41 Å, 1 Ca at 2.71 Å and 2 Rb at 3.23 and 4.00 Å. Cl5 has 1 Mn at 2.32 Å, 1 Ca at 2.78 Å and 2 Rb at 3.63 and 3.67 Å. Cl7 has 2 Mn at 2.33 and 2.60 Å (100° apart) and 1 Rb at 3.35 Å. The shortest Mn–Mn distance is 3.78 Å.", "The other values and the later notes are of the crystal, and not of that form.", "The CaCl₂ in the mixture lies 10 meV per atom below a measured form, which is in space group Pnnm (COD 1011280).", "The magnetic order is undecided, since the lowest states are too close to rank with confidence.", "The Mn ions lie on a symmetry axis and, by a rough count from the net moment, may have their d level partly filled. Uniform strains that split it led to no clearly lower state, but no run started from a Jahn–Teller distortion that alternates from ion to ion. So r²SCAN+U+rVV10 could have missed a gap that needs such a distortion, or an order of the orbitals or charges.", "Occupations of the d shells' natural orbitals, out of 1 for each spin, with U = 1.7 eV on Mn: Mn, majority 1.00 × 2, 0.99 × 2, 0.84 and minority 0.11, 0.09 × 2, 0.05 × 2.", "The electrons with a U may settle in several states, and this is the lowest that a search found in this cell.", "Its Fermi level lies about 0.2 eV below a gap of about 4.0 eV, with 1 hole between them for every 12 atoms.", "The crystal comes out as a metal with its U, which suits insulators: a U favours moments, and an order of charges or orbitals that would open a gap can be missed."]}, "run_times": {"relaxation_and_ground_state": ["The learned potential PET-OMat, first guess at the structure, which DFT may not use (12 atoms): 9 s on 4 vCPUs (AMD EPYC).", "r²SCAN+U+rVV10 single point, 4 runs (12 atoms, spin-polarised): from 12 s (18 k-points, light settings) to 18 s (24 k-points) on 4 vCPUs (Intel Xeon), summing to 60 s.", "r²SCAN+U+rVV10 single point, 22 runs (spin-polarised): from 7 s (12 atoms, 81 k-points, light settings) to 2.4 min (48 atoms, 48 k-points) on 16 vCPUs (Intel Xeon), summing to 14 min.", "r²SCAN+U+rVV10 search for the lowest filling of the orbitals, 2 runs (12 atoms, 9 k-points, spin-polarised, light settings): 23 s to 1.8 min each on 4 vCPUs (Intel Xeon).", "r²SCAN+U+rVV10 search for the lowest filling of the orbitals (48 atoms, 4 k-points, spin-polarised, light settings): 4.8 min on 16 vCPUs (Intel Xeon).", "r²SCAN+U+rVV10 relaxation, 3 runs (spin-polarised): from 37 s (12 atoms, 150 k-points, 9 steps) to 11 min (48 atoms, 72 k-points, 12 steps) on 16 vCPUs (Intel Xeon), summing to 19 min.", "r²SCAN+U+rVV10 relaxation, unconverged (48 atoms, 36 k-points, spin-polarised, 31 steps): 16 min on 16 vCPUs (Intel Xeon).", "r²SCAN+U+rVV10 single point with band energies, 2 runs (12 atoms, 288 k-points, spin-polarised): 26 s (bands at 48 k-points) and 34 s (bands at 116 k-points) on 16 vCPUs (Intel Xeon).", "Together these used 15 vCPU-hours."]}}